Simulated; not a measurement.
{"formula": "NH4Al(BH4)4", "space_group": "Fddd", "property": "relaxed structure and formation energy", "method": {"name": "r²SCAN+rVV10", "program": "dft", "known_error": "On molecular and organic crystals with hydrogen in our tests, none with a Hubbard U, it put 14 formation energies 0.1 eV per atom below their measured enthalpies, and made volumes 5% too small, on average. Its competing phases and elements may have used any of our builds. Put on one zero, their energies agreed within 0.13 meV per atom in nine of ten, but about one magnetic run in fifty ended in another state."}, "notes": ["The hull is built from a list of measured and predicted phases of these elements, in the same method. Most of those were relaxed by a learned potential and then loosely by DFT, which in a few left the potential's cell as it was.", "The formation energy leaves out zero-point energy, which matters with so much hydrogen, and in our tests those of compounds rich in N–H bonds lay 0.06 to 0.19 eV per atom below their measured enthalpies.", "The cohesive energy is relative to free atoms, and not to free molecules.", "A label such as H1 counts that element's sites, in the structure's order.", "Our list of phases has no other structure of this formula, so none was compared.", "In a crystal of molecules, the gap in r²SCAN+rVV10 was typically 35 to 45% narrower than by G₀W₀ in our tests."], "values": {"formation_energy_eV_per_atom": -0.174, "energy_above_hull_meV_per_atom": 6, "cohesive_energy_eV_per_atom": 3.27, "band_gap_eV": 7.1, "gap_is_direct": false, "least_direct_gap_eV": 7.18, "density_g_per_cm3": 0.8, "volume_Å3_per_atom": 8.35, "magnetic_order": "none", "dimensions_of_bonding": 0, "is_polar": false, "nearest_neighbours_Å": {"N–H": 1.03, "H–B": 1.2, "H–Al": 1.84}, "neighbours": {"N": "4 H at 1.03 Å", "H1 and H5": "1 B at 1.20 to 1.21 Å", "H2 and H3": "1 B at 1.24 to 1.25 Å and 1 Al at 1.84 to 1.85 Å", "H4": "1 N at 1.03 Å", "Al": "8 H (4 at 1.84 and 4 at 1.85 Å)", "B": "4 H at 1.20 to 1.25 Å"}, "lowest_mixture_of_other_formulas": [{"formula": "H2", "space_group": "I4/mmm", "share_of_atoms": 0.393, "formation_energy_eV_per_atom": -0.004, "structure_is_from": "the Materials Project"}, {"formula": "(NH4)2B12H12", "space_group": "Fm-3", "share_of_atoms": 0.291, "formation_energy_eV_per_atom": -0.274, "structure_is_from": "the Materials Project"}, {"formula": "Al(BH4)3", "space_group": "Pna2_1", "share_of_atoms": 0.274, "formation_energy_eV_per_atom": -0.098, "structure_is_from": "the Materials Project"}, {"formula": "AlN", "space_group": "P6_3mc", "share_of_atoms": 0.043, "formation_energy_eV_per_atom": -1.678, "structure_is_from": "the Materials Project"}], "energy_above_that_mixture_meV_per_atom": 6}, "measured": ["Measured at 240 K: a = 9.882 Å, b = 12.650 Å and c = 14.872 Å (Starobrat et al., Dalton Transactions, 2018; COD 7045624). The relaxed volume is 6.5% smaller. In the measured cell, the relaxed fractional coordinates put every atom but H within 0.14 Å of its measured place, and every H within 0.39 Å. A measured place of H is often rough, above all where it was found with X-rays, which hardly see H and put it too near the atom that it is bonded to.", "Measured: volume 8.94 Å³/atom (240 K, diffraction)."], "structure": {"origin_choice": 2, "cell": {"a": 9.834, "b": 11.232, "c": 15.732}, "sites": [["N", "8a", 0.125, 0.125, 0.125], ["H", "32h", 0.0207, 0.0464, 0.7927], ["H", "32h", 0.0132, 0.3405, 0.7987], ["H", "32h", 0.0549, -0.0095, 0.676], ["H", "32h", 0.0655, 0.0716, 0.1628], ["H", "32h", 0.1352, 0.2708, 0.9561], ["Al", "8b", 0.125, 0.125, 0.625], ["B", "32h", 0.0211, 0.3031, 0.9708]], "relaxed_in": "r²SCAN+rVV10", "before_relaxation": {"source": "a measured one from the Crystallography Open Database", "space_group": "Fddd", "origin_choice": 2, "cell": {"a": 9.882, "b": 12.65, "c": 14.872}, "sites": [["N", "8a", 0.125, 0.125, 0.125], ["H", "32h", 0.003, 0.072, 0.8], ["H", "32h", 0.031, 0.357, 0.808], ["H", "32h", 0.063, 0.012, 0.691], ["H", "32h", 0.0693, 0.0815, 0.162], ["H", "32h", 0.12, 0.269, 0.97], ["Al", "8b", 0.125, 0.125, 0.625], ["B", "32h", 0.0225, 0.3112, 0.9765]]}}, "notes_on_the_results": {"notes": ["DFT reaches this structure both by itself and after a learned potential has taken the relaxation's first steps. No distortion of lower symmetry was looked for, except any that an order of spins or orbitals brings, so the crystal may be unstable against one.", "Its volume ends 7% smaller and its cell's b ends 11% shorter than in the measured structure from which it began. The calculation leaves out thermal and zero-point expansion.", "The strongest bonds, judged by their lengths, form separate AlB₄H₁₆ and NH₄ groups, and the shortest contact between those is H–H at 1.72 Å. Between atoms other than H it is N–B at 3.31 Å.", "The formation energy is relative to N₂ molecules, H₂ molecules, fcc Al and α-rhombohedral B.", "The relaxed crystal is itself among the listed phases, and the Materials Project or the COD lists a sample in its space group.", "No moments survive from a start with parallel spins.", "The band gap is indirect, from Γ to a point near k = (0, 0.9, 0). The least direct gap lies at Γ. Here k is in the reciprocal axes of the conventional cell."]}, "run_times": {"relaxation_and_ground_state": ["The learned potential PET-MAD, first guess at the structure, which DFT may not use (52 atoms): 15 s on 4 vCPUs (Intel Xeon).", "r²SCAN+rVV10 single point, 2 runs (52 atoms, 3×3×3 k-mesh, spin-polarised): 7 to 9 s each on 16 vCPUs (AMD EPYC).", "r²SCAN+rVV10 relaxation, 4 runs (52 atoms): from 6 s (16 k-points, 3 steps) to 18 s (3×3×3 k-mesh, 11 steps) on 16 vCPUs (AMD EPYC), summing to 50 s.", "r²SCAN+rVV10 single point with band energies, 3 runs (52 atoms, 3×3×3 k-mesh): from 7 s (bands at 23 k-points) to 13 s (bands at 56 k-points) on 16 vCPUs (AMD EPYC), summing to 28 s.", "Together these used 26 vCPU-minutes."]}}